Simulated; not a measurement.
{"formula": "Ba2YF7", "space_group": "P2_1/c", "property": "lattice thermal conductivity", "of": {"temperature_K": 300}, "method": {"name": "the phonons' Boltzmann equation with three-phonon, four-phonon and isotope scattering, and wave-like tunnelling between branches, on forces from r²SCAN", "program": "The DFT code, phono3py 4.13 and FourPhonon 1.3, with our own scripts for the force constants", "known_error": "In our test of r²SCAN near 300 K on 7 crystals with such strongly damped phonons, it was typically a factor of 1.4 from the measured value, and mostly too low."}, "notes": ["The crystal is taken as perfectly ordered, and any mixing of its elements on one kind of site, as in a solid solution, would usually lower the conductivity, and greatly if their masses differ widely.", "The conductivity is a mean over directions, for the perfect lattice as it is at 0 K, whether or not that survives to this temperature.", "The force constants were fitted to the forces in 70 randomly displaced supercells, with Born charges found by perturbation theory with r²SCAN.", "The strongest bonds set the cubic forces' share, which says little of a loosely held atom.", "The carriers' medians are weighted by the heat that each mode carries, and that of the free path needn't be the product of the other two. These medians follow whichever modes still carry the heat, so more scattering can raise them.", "Branches are counted from the lowest at each wavevector.", "The phonons' mesh has 105 wavevectors, and a listed mode's share of the heat is that of all its equivalent wavevectors together. The modes nearest Γ also stand for the longer waves that the mesh misses, so their shares, and those of the lowest frequencies, depend on the mesh.", "Tunnelling between branches is in the conductivity, and is left out of the shares of the heat and of the medians.", "An element's sites are numbered in the order in which the structure lists them.", "Wavevectors q are in the reciprocal axes of the conventional cell.", "The remaining notes are on the crystal's structure and ground state.", "The gap of a halide in r²SCAN is typically 25 to 35% too narrow, by our tests."], "caution": "Some of these results are doubtful; see the notes after them.", "structure": {"cell": {"a": 5.78, "b": 13.051, "c": 8.791, "beta": 90.62}, "sites": [["Ba", "4e", 0.24, 0.0632, 0.3263], ["Ba", "4e", 0.2385, 0.7215, 0.4419], ["Y", "4e", 0.2777, 0.124, 0.7905], ["F", "4e", 0.0185, 0.1041, 0.5965], ["F", "4e", 0.0179, 0.2475, 0.3099], ["F", "4e", 0.2057, 0.5414, 0.2869], ["F", "4e", 0.2131, 0.1415, 0.0358], ["F", "4e", 0.3755, 0.5737, 0.6271], ["F", "4e", 0.491, 0.1049, 0.5807], ["F", "4e", 0.4916, 0.2334, 0.3032]], "relaxed_in": "r²SCAN", "starting_structure": "a calculated one from the Materials Project"}, "values": {"conductivity_W_per_m_K": 1.3, "conductivity_by_axis_W_per_m_K": {"a": 1.3, "b": 1.3, "c": 1.4}, "principal_conductivities_W_per_m_K": [1.2, 1.3, 1.4], "isotopically_pure_conductivity_W_per_m_K": 1.3, "conductivity_in_100_nm_grains_W_per_m_K": 1.2, "conductivity_by_axis_within_one_100_nm_grain_W_per_m_K": {"a": 1.1, "b": 1.1, "c": 1.2}, "frequency_below_which_heat_is_carried_in_100_nm_grains_cm-1": {"50%": 42, "90%": 146}, "percent_of_heat_by_the_lowest_three_branches_in_100_nm_grains": 57, "lattice_thermal_diffusivity_mm2_per_s": 0.59, "isochoric_heat_capacity_MJ_per_m3_K": 2.25, "heat_carriers": {"median_free_path_nm": 18, "median_speed_km_per_s": 2.3, "median_lifetime_ps": 5.5, "percent_of_heat_capacity_that_carries_half_the_heat": 0.47}, "frequency_below_which_heat_is_carried_cm-1": {"50%": 38, "90%": 113}, "percent_of_heat_by_frequency_cm-1": {"0 to 50": 66, "50 to 100": 23, "100 to 150": 3, "150 to 200": 1, "200 to 250": 1, "250 to 300": 2, "over 300": 4}, "percent_of_heat_by_branch": {"1": 24, "2": 26, "3": 14, "4": 6, "5": 8, "6": 2, "7 to 120": 21}, "modes_that_carry_the_most_heat": [{"branch": 3, "at": "q = (0, 0, 1/5)", "equivalent_wavevectors": 2, "frequency_cm-1": 35, "speed_km_per_s": 4.4, "lifetime_ps": 9.6, "percent_of_heat": 4.2}, {"branch": 2, "at": "q = (0, 0, 1/5)", "equivalent_wavevectors": 2, "frequency_cm-1": 20, "speed_km_per_s": 2.7, "lifetime_ps": 24, "percent_of_heat": 4.0}, {"branch": 5, "at": "q = (0, 1/3, 1/5)", "equivalent_wavevectors": 4, "frequency_cm-1": 51, "speed_km_per_s": 4.0, "lifetime_ps": 5.5, "percent_of_heat": 4.0}, {"branch": 2, "at": "q = (1/7, 0, 0)", "equivalent_wavevectors": 2, "frequency_cm-1": 22, "speed_km_per_s": 2.6, "lifetime_ps": 21, "percent_of_heat": 3.7}, {"branch": 2, "at": "q = (0, 1/3, 0)", "equivalent_wavevectors": 2, "frequency_cm-1": 22, "speed_km_per_s": 2.6, "lifetime_ps": 19, "percent_of_heat": 3.6}, {"branch": 3, "at": "q = (1/7, 0, 0)", "equivalent_wavevectors": 2, "frequency_cm-1": 29, "speed_km_per_s": 3.4, "lifetime_ps": 10, "percent_of_heat": 3.0}, {"branch": 1, "at": "q = (0, 0, 1/5)", "equivalent_wavevectors": 2, "frequency_cm-1": 18, "speed_km_per_s": 2.3, "lifetime_ps": 24, "percent_of_heat": 2.9}, {"branch": 1, "at": "q = (0, 1/3, 0)", "equivalent_wavevectors": 2, "frequency_cm-1": 20, "speed_km_per_s": 2.3, "lifetime_ps": 19, "percent_of_heat": 2.9}], "heat_capacity_weighted_anharmonic_linewidth_percent_of_frequency": 5.0, "cubic_forces_at_classical_thermal_displacements_percent_of_harmonic": 20, "four_phonon_percent_of_heat_carrying_phonons_scattering": 11, "tunnelling_percent_of_conductivity": 34}, "ground_state": {"method": "r²SCAN", "program": "dft", "energy_above_hull_meV_per_atom": 18, "magnetic_order": "none"}, "notes_on_the_results": {"notes": ["The direction of the lowest principal value lies 22° from a.", "The conductivity would be 10% higher without four-phonon scattering, and unchanged in the relaxation-time approximation.", "Our own correction for the longest sound waves, which phono3py's mesh samples poorly, gives 14% of the conductivity.", "The grains' walls are taken to scatter every phonon. The conductivity in grains includes 0.45 W/(m K) of tunnelling, which was calculated again with the walls' scattering added to the modes' widths. The values by axis within one grain include tunnelling.", "Tunnelling isn't calculated again for the mean values without four-phonon scattering and with one isotope of each element, but is held at 0.45 W/(m K).", "By the fitted force constants, the lowest optical mode at Γ is 53 cm⁻¹, moving the atoms mostly along c, with 60% of its kinetic energy on Ba (44% on Ba2 and 16% on Ba1), 21% on F and 19% on Y; and the lowest mode of the waves that double the cell, at q = (0, 1/2, 0), is 29 cm⁻¹, moving the atoms mostly along c, with 56% of its kinetic energy on Ba (28% on Ba1 and 28% on Ba2), 26% on F and 18% on Y. Under 40 cm⁻¹ the fit can be off by tens of cm⁻¹, and can hide a weak instability. A mode can be low because its atoms are heavy, so these shares needn't show which atom is held most loosely.", "At 300 K its phonons are strongly damped. Heat then also shifts their frequencies, which is left out, and can change the value by a third or more.", "A separate calculation of its harmonic spectrum, by frozen waves, found no imaginary mode at its own wavevectors.", "The remaining notes are on the crystal's structure and ground state.", "Learned potentials relaxed some other structures of this formula and put them higher, and DFT didn't calculate them, so one may still be lower."]}, "run_times": {"this_property": ["Drawing of randomly displaced supercells: 5 s on 4 vCPUs (Intel Xeon).", "r²SCAN single point, 74 runs: from 8 s (120 atoms, 2 k-points) to 63 s (160 atoms, 4 k-points) on 16 vCPUs, summing to 30 min.", "r²SCAN DFPT permittivity and Born charges with their ground state (40 atoms, 16 k-points, further k-points of its own for the field's response): 28 s on 16 vCPUs (AMD EPYC).", "phono3py and FourPhonon, phonon Boltzmann transport with three-phonon scattering and randomly sampled four-phonon processes, after a fit of force constants to given forces (40 atoms, 105 three-phonon q-points): 12 min on 16 vCPUs (Intel Xeon).", "Together these used 11 vCPU-hours."]}}